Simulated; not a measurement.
{"formula": "C10H13ClN4O", "space_group": "Cc", "property": "orbital make-up of the electronic states", "method": {"name": "r²SCAN+rVV10, with Löwdin's projections of the states", "program": "our DFT code", "known_error": "In our tests on 61 crystals, our DFT code and VASP agreed within 0.05 eV on a centre and 1 point on a share nine times in ten, but another choice of orbitals often changes a share by 10 to 60% of itself, and typically moves a centre by 0.1 eV, or by 0.3 for an early metal's d and 0.7 for a metal's p."}, "notes": ["Our DFT code projects the states on free atoms' orbitals, made orthogonal by Löwdin's method, and our own script averages over energy, so counts and shares are approximate.", "A shell's centre is the mean energy of the middle 80% of its filled states, over all its element's atoms, and its marks are the means around their 10% and 90% points. Its count includes its share of the bonds, so a formally empty shell has one too.", "What a shell has below the lowest energy that is counted, as in the 2s bands of N, O and F, is left out, so its count can be short.", "Energies are from the valence-band top, and states are counted down to −12 eV. A shell may have gaps between its marks, so its centre is a mean and needn't be a level. Weight in a distant band can pull a mark far out, and the centre too.", "The shares of the highest filled and the lowest empty state are means over any states that are degenerate with them. Those within 0.3 eV can differ, since a flatter band nearby can outweigh that state.", "The rest of the states lies in shells that aren't named, such as most elements' outer s, or in no orbital, as between the atoms.", "The remaining notes are on the crystal's structure and ground state.", "In a crystal of molecules, the gap in r²SCAN+rVV10 was typically 35 to 45% narrower than by G₀W₀ in our tests."], "structure": {"cell": {"a": 14.187, "b": 11.017, "c": 7.368, "beta": 115.93}, "sites": [["C", "4a", 0, 0.0616, 0], ["C", "4a", 0.0266, 0.3266, 0.4078], ["C", "4a", 0.034, 0.3003, 0.6165], ["C", "4a", 0.2538, 0.2104, 0.3109], ["C", "4a", 0.3268, 0.3044, 0.4165], ["C", "4a", 0.3272, 0.4128, 0.3153], ["C", "4a", 0.3339, 0.1649, 0.7615], ["C", "4a", 0.3402, 0.1877, 0.9705], ["C", "4a", 0.4218, 0.2883, 0.6009], ["C", "4a", 0.4421, 0.1399, 0.1362], ["H", "4a", 0.0313, 0.4251, 0.3913], ["H", "4a", 0.0328, 0.2021, 0.6385], ["H", "4a", 0.0809, 0.0587, 0.4148], ["H", "4a", 0.0894, 0.2843, 0.3835], ["H", "4a", 0.1091, 0.3347, 0.7296], ["H", "4a", 0.157, 0.0291, 0.1349], ["H", "4a", 0.1871, 0.24, 0.1705], ["H", "4a", 0.2649, 0.2097, 0.6488], ["H", "4a", 0.2723, 0.1431, 0.9747], ["H", "4a", 0.327, 0.0676, 0.729], ["H", "4a", 0.3336, 0.2855, 0.99], ["H", "4a", 0.4452, 0.0413, 0.1179], ["H", "4a", 0.4456, 0.1561, 0.2855], ["O", "4a", 0.2627, 0.1016, 0.3572], ["N", "4a", 0.0086, 0.1496, 0.1308], ["N", "4a", 0.0871, 0.0061, 0.0174], ["N", "4a", 0.4079, 0.481, 0.3516], ["N", "4a", 0.4264, 0.2121, 0.7461], ["Cl", "4a", 0.2104, 0.4631, 0.1181]], "relaxed_in": "r²SCAN+rVV10", "starting_structure": "a measured one from the Crystallography Open Database"}, "values": {"filled_shells": {"C 2p": {"electrons_per_atom": 2.7, "centre_eV": -5.19, "lower_mark_eV": -9.4, "upper_mark_eV": -2.0}, "H 1s": {"electrons_per_atom": 0.7, "centre_eV": -5.33, "lower_mark_eV": -9.9, "upper_mark_eV": -2.1}, "O 2p": {"electrons_per_atom": 4.6, "centre_eV": -3.3, "lower_mark_eV": -6.8, "upper_mark_eV": -0.5}, "N 2p": {"electrons_per_atom": 3.7, "centre_eV": -4.35, "lower_mark_eV": -9.8, "upper_mark_eV": -0.3}, "Cl 3p": {"electrons_per_atom": 5.1, "centre_eV": -3.34, "lower_mark_eV": -6.8, "upper_mark_eV": -1.8}}, "shares_within_0.3_eV_of_the_valence_band_top_percent": {"N 2p": 49, "C 2p": 33, "O 2p": 10, "H 1s": 5, "Cl 3p": 1, "the rest": 2}, "shares_within_0.3_eV_of_the_conduction_band_bottom_percent": {"C 2p": 63, "O 2p": 15, "N 2p": 15, "Cl 3p": 2, "H 1s": 1, "the rest": 5}, "shares_of_the_highest_filled_state_percent": {"N 2p": 52, "C 2p": 30, "O 2p": 9, "H 1s": 6, "Cl 3p": 1, "the rest": 2}, "shares_of_the_lowest_empty_state_percent": {"C 2p": 63, "O 2p": 15, "N 2p": 14, "Cl 3p": 2, "H 1s": 1, "the rest": 5}}, "ground_state": {"method": "r²SCAN+rVV10", "program": "our DFT code", "energy_above_hull_meV_per_atom": 216, "magnetic_order": "none"}, "run_times": {"this_property": ["Our DFT code, r²SCAN+rVV10 single point with density of states (58 atoms, 36 k-points, 441-point k-mesh for the density of states): 2.5 min on 16 vCPUs (AMD EPYC)."]}}